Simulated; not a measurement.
{"formula": "C16H16BFeP", "space_group": "P-1", "property": "spin–orbit splittings at the band edges", "method": {"name": "r²SCAN with spin–orbit coupling", "program": "dft", "known_error": "In our tests on 11 semiconductors with no atom heavier than tellurium, r²SCAN's split-off energies were typically 5% under the measured ones (in Carrier and Wei, arXiv:cond-mat/0403409), while its gaps are usually too narrow, and its spin splittings have had only one test against measurement (Sakano et al., arXiv:1205.3005)."}, "notes": ["The bands, and so the gap, were made self-consistent with spin–orbit coupling, with no atom moved.", "The crystal has an inversion, which with time reversal keeps every level twofold, so no band's spins are split.", "Coordinates of k are in the reciprocal axes of the conventional cell.", "The remaining notes are on the crystal's structure and ground state.", "In a crystal of molecules, the gap in r²SCAN+rVV10 was typically 35 to 45% narrower than by G₀W₀ in our tests."], "values": {"r²SCAN_gap_without_the_coupling_eV": 3.0, "r²SCAN_gap_with_the_coupling_eV": 2.99, "valence_top_at": "zone-boundary point k = (0, 0.5, 0)", "conduction_bottom_at": "near k = (0.37, 0.25, 0.08)", "valence_spin_splitting_meV": 0, "valence_spin_splitting_coefficient_α_eV_Å": 0, "conduction_spin_splitting_meV": 0, "conduction_spin_splitting_coefficient_α_eV_Å": 0}, "structure": {"cell": {"a": 7.289, "b": 8.89, "c": 11.731, "alpha": 73.05, "beta": 83.58, "gamma": 67.27}, "sites": [["Fe", "2i", 0.1051, 0.2173, 0.1634], ["B", "2i", 0.2642, 0.723, 0.1636], ["C", "2i", 0.0597, 0.1454, 0.3392], ["C", "2i", 0.0612, 0.0227, 0.2803], ["C", "2i", 0.097, 0.6974, 0.7107], ["C", "2i", 0.0993, 0.8901, 0.8061], ["C", "2i", 0.1944, 0.7195, 0.8002], ["C", "2i", 0.2023, 0.3154, 0.9957], ["C", "2i", 0.1988, 0.2944, 0.576], ["C", "2i", 0.24, 0.1398, 0.0201], ["C", "2i", 0.2597, 0.3553, 0.461], ["C", "2i", 0.2977, 0.3387, 0.0854], ["C", "2i", 0.3344, 0.2204, 0.6695], ["C", "2i", 0.3602, 0.0502, 0.1268], ["C", "2i", 0.3945, 0.1772, 0.1664], ["C", "2i", 0.4066, 0.7362, 0.4685], ["C", "2i", 0.4566, 0.3403, 0.4388], ["C", "2i", 0.4674, 0.7955, 0.3527], ["P", "2i", 0.2944, 0.8823, 0.2311], ["H", "2i", 0.046, 0.3039, 0.5937], ["H", "2i", 0.1143, 0.4144, 0.9226], ["H", "2i", 0.1375, 0.5817, 0.6843], ["H", "2i", 0.1336, 0.9426, 0.8693], ["H", "2i", 0.1648, 0.1221, 0.4063], ["H", "2i", 0.1612, 0.8034, 0.0757], ["H", "2i", 0.155, 0.4143, 0.3876], ["H", "2i", 0.1794, 0.0831, 0.972], ["H", "2i", 0.1846, 0.644, 0.2405], ["H", "2i", 0.2525, 0.7496, 0.4861], ["H", "2i", 0.296, 0.4581, 0.0918], ["H", "2i", 0.2865, 0.1743, 0.7593], ["H", "2i", 0.3189, 0.6236, 0.8542], ["H", "2i", 0.4316, 0.6378, 0.1404], ["H", "2i", 0.4738, 0.1536, 0.2462], ["H", "2i", 0.498, 0.6104, 0.6509]], "relaxed_in": "r²SCAN+rVV10", "starting_structure": "a measured one from the Crystallography Open Database"}, "ground_state": {"method": "r²SCAN+rVV10", "program": "dft", "energy_above_hull_meV_per_atom": 235, "magnetic_order": "none"}, "notes_on_the_results": {"notes": ["Without the coupling, neither edge is a threefold level that lies clear of the other bands, so no split-off energy is given."]}, "run_times": {"this_property": ["r²SCAN single point, 2 runs (70 atoms): 20 s (18 k-points) and 31 s (60 k-points) on 16 vCPUs (Intel Xeon).", "r²SCAN single point with band energies, 3 runs (70 atoms, 18 k-points): from 32 s (bands at 30 k-points) to 44 s (bands at 81 k-points) on 16 vCPUs (Intel Xeon), summing to 1.8 min.", "r²SCAN+SOC single point with band energies (70 atoms, 18 k-points, with a search for the band edges over many further k-points): 50 s on 16 vCPUs (Intel Xeon).", "Together these used 56 vCPU-minutes."]}}